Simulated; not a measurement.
{"material": "amorphous CaO on Si₃Ge", "family": "amorphous insulators on silicon, germanium and other cubic channels", "design": {"channel": "Si3Ge", "host": "Ca", "guest": null, "share": 0.1, "nitrogen": 0}, "what": "one periodic stack of amorphous CaO and Si₃Ge(001), with two interfaces", "formula": "Ca63Ge24O79Si64", "method": "A stack is periodic, with two abrupt interfaces on Si₃Ge(001), and has no native oxide, interlayer, hydrogen or fixed charge. The insulator has just enough extra anions to take the electrons of the faces' cut bonds. The channel is an unstrained, ordered cell of eight atoms, and not a random alloy. The insulator was melted and quenched between the faces by the learned potential PET-MAD, with every mass set to 25 u, under restraints that keep the channel whole, its back bonds free of anions, the anions apart and the film unpolarised. Then r²SCAN relaxed it for up to about eight steps at one k-point, with the channel's inner planes held, and lined up the two sides by the potentials at their atoms. The insulator's edges are medians over 6 cells of the glass alone, which PET-MAD quenched and r²SCAN relaxed. They are from PBE0 with 1/ε∞ of exact exchange, in one snapshot of PET-MAD's zero-point and 300 K vibrations. The channel's edges are HSE06's at r²SCAN's lattice, with the valence edge raised as spin–orbit coupling raises r²SCAN's. The code is our DFT code, but for the channel's lattice and spin–orbit shift and the glass's ε∞, which are VASP's.", "check_against_measurements": {"summary": "This method failed its check, against internal photoemission from one group on 12 channels and photoemission from seven groups on silicon. Between channels, a change in the insulator's conduction edge over the channel's valence edge was 0.68 eV off (root mean square), where 0.5 was allowed and predicting no change gives 0.70. A change of insulator was 0.69 eV off for electrons, against 0.64, and 0.87 for holes, against 0.92. Without silica, both were about twice as far off as predicting no change. Against internal photoemission, the conduction edges of insulators other than silica lay 0.5 eV too low on silicon, on average, and 0.5 eV too high on germanium. Barriers for holes were 0.7 eV too high on average, and Al₂O₃'s and HfO₂'s on silicon 0.9 to 2.3 eV too high. Nine of the alloy channels weren't compared, SiGe among them. The channel's gap, which the barrier for electrons subtracts, is unchecked, as are the density, the permittivity and the bonds.", "properties": {}}, "caveats": ["The potential feels no long-range field, and it sets where the ions near the interface end up, and so the interface's dipole. Melting eight pairs again in r²SCAN moved their mean barriers by up to 0.7 eV, and the standard errors leave that out.", "A stack has a gap if r²SCAN gives it over 0.3 eV at its one k-point. The others are averaged in, and the mean is unsound if they are the majority.", "By our own rule, a cell is partly crystallised if its cations' strongest Bragg peak is over half a perfect crystal's. Glassy ones have 0.15 to 0.4 of it, and some lie between.", "The hybrid's gaps of these glasses can miss those of real films by about 2 eV either way. Silica's is 9.9 eV against a measured 8.9 (Afanas'ev and Stesmans, 2000)."], "this_stack": {"electron_barrier_ev": 1.095, "hole_barrier_ev": 2.757, "r2scan_gap_at_one_k_point_ev": 0.831}, "mean_of_all_stacks": {"electron_barrier_ev": 1.379, "hole_barrier_ev": 2.473, "percent_with_a_gap": 90.0}, "partly_crystallised": false, "strongest_bragg_peak_of_the_cations": 0.196, "mean_atom_of_the_channel_faces": {"bonds_to_insulator_anions": 2.062, "bonds_to_insulator_cations": 0.0, "bonds_along_the_face": 0.0, "share_with_under_four_bonds": 0.0}, "largest_force_left_ev_angstrom": 0.475, "quench_ps": 13.8, "structure_from_learned_potential": {"lattice_angstrom": [[10.99, 0.0, 0.0], [0.0, 10.99, 0.0], [0.0, 0.0, 34.773]], "sites_fractional": [["Si", 0.0028, 0.9765, 0.3962], ["Si", 0.2743, 0.2672, 0.4142], ["Si", 0.9794, 0.4835, 0.3956], ["Si", 0.2773, 0.7629, 0.3964], ["Si", 0.4783, 0.9796, 0.3967], ["Si", 0.7801, 0.2659, 0.3992], ["Si", 0.4793, 0.4859, 0.4002], ["Si", 0.7788, 0.7725, 0.3959], ["Ge", 0.1334, 0.3681, 0.3601], ["Si", 0.3701, 0.1337, 0.3608], ["Ge", 0.1328, 0.8654, 0.3556], ["Si", 0.381, 0.6228, 0.357], ["Ge", 0.621, 0.3663, 0.3608], ["Si", 0.8903, 0.1279, 0.3593], ["Ge", 0.6245, 0.8731, 0.3577], ["Si", 0.8748, 0.6244, 0.3561], ["Si", 0.0052, 0.2528, 0.3172], ["Ge", 0.2535, 0.0054, 0.3171], ["Si", 0.9997, 0.7468, 0.3159], ["Ge", 0.2483, 0.5013, 0.317], ["Si", 0.4975, 0.2461, 0.3179], ["Ge", 0.7544, 0.0056, 0.318], ["Si", 0.5022, 0.7477, 0.3165], ["Ge", 0.7447, 0.4982, 0.3174], ["Si", 0.1236, 0.1264, 0.2765], ["Si", 0.3764, 0.3736, 0.2765], ["Si", 0.1236, 0.6264, 0.2765], ["Si", 0.3764, 0.8736, 0.2765], ["Si", 0.6236, 0.1264, 0.2765], ["Si", 0.8764, 0.3736, 0.2765], ["Si", 0.6236, 0.6264, 0.2765], ["Si", 0.8764, 0.8736, 0.2765], ["Si", 0.9986, 0.0014, 0.2379], ["Si", 0.2514, 0.2486, 0.2379], ["Si", 0.9986, 0.5014, 0.2379], ["Si", 0.2514, 0.7486, 0.2379], ["Si", 0.4986, 0.0014, 0.2379], ["Si", 0.7514, 0.2486, 0.2379], ["Si", 0.4986, 0.5014, 0.2379], ["Si", 0.7514, 0.7486, 0.2379], ["Ge", 0.1236, 0.3736, 0.1984], ["Si", 0.3764, 0.1264, 0.1984], ["Ge", 0.1236, 0.8736, 0.1984], ["Si", 0.3764, 0.6264, 0.1984], ["Ge", 0.6236, 0.3736, 0.1984], ["Si", 0.8764, 0.1264, 0.1984], ["Ge", 0.6236, 0.8736, 0.1984], ["Si", 0.8764, 0.6264, 0.1984], ["Si", 0.9986, 0.2486, 0.158], ["Ge", 0.2514, 0.0014, 0.158], ["Si", 0.9986, 0.7486, 0.158], ["Ge", 0.2514, 0.5014, 0.158], ["Si", 0.4986, 0.2486, 0.158], ["Ge", 0.7514, 0.0014, 0.158], ["Si", 0.4986, 0.7486, 0.158], ["Ge", 0.7514, 0.5014, 0.158], ["Si", 0.1236, 0.1264, 0.1185], ["Si", 0.3764, 0.3736, 0.1185], ["Si", 0.1236, 0.6264, 0.1185], ["Si", 0.3764, 0.8736, 0.1185], ["Si", 0.6236, 0.1264, 0.1185], ["Si", 0.8764, 0.3736, 0.1185], ["Si", 0.6236, 0.6264, 0.1185], ["Si", 0.8764, 0.8736, 0.1185], ["Si", 0.9985, 0.0019, 0.0796], ["Si", 0.2563, 0.2453, 0.0781], ["Si", 0.9973, 0.4994, 0.0789], ["Si", 0.2494, 0.7523, 0.0801], ["Si", 0.4986, 0.0016, 0.0777], ["Si", 0.7503, 0.2541, 0.0797], ["Si", 0.5006, 0.499, 0.0792], ["Si", 0.7528, 0.7508, 0.08], ["Ge", 0.1243, 0.3688, 0.04], ["Si", 0.3845, 0.1292, 0.0344], ["Ge", 0.1231, 0.8757, 0.0395], ["Si", 0.3834, 0.6359, 0.0424], ["Ge", 0.6232, 0.371, 0.0375], ["Si", 0.8827, 0.1382, 0.0415], ["Ge", 0.6309, 0.876, 0.0393], ["Si", 0.8758, 0.6303, 0.0397], ["Si", 0.0235, 0.2277, 0.9983], ["Ge", 0.2427, 0.0046, 0.9951], ["Si", 0.0182, 0.7309, 0.0003], ["Ge", 0.2399, 0.5212, 0.0051], ["Si", 0.5249, 0.2371, 0.9924], ["Ge", 0.7473, 0.0268, 0.0016], ["Si", 0.5181, 0.7406, 0.0002], ["Ge", 0.7307, 0.526, 0.9987], ["O", 0.866, 0.7497, 0.7623], ["O", 0.6844, 0.8847, 0.6811], ["O", 0.0063, 0.5574, 0.4356], ["O", 0.1175, 0.1177, 0.9857], ["Ca", 0.7316, 0.6164, 0.6159], ["Ca", 0.8263, 0.8295, 0.838], ["O", 0.1563, 0.4217, 0.5143], ["O", 0.7782, 0.5097, 0.9509], ["O", 0.4746, 0.4485, 0.6847], ["O", 0.7348, 0.2087, 0.4402], ["O", 0.374, 0.8682, 0.8392], ["Ca", 0.1998, 0.5034, 0.458], ["Ca", 0.2874, 0.9441, 0.7279], ["O", 0.4916, 0.5965, 0.7959], ["Ca", 0.4316, 0.7225, 0.561], ["Ca", 0.6545, 0.361, 0.6695], ["O", 0.1213, 0.9159, 0.5851], ["Ca", 0.1599, 0.8905, 0.836], ["Ca", 0.7055, 0.6352, 0.7837], ["Ca", 0.2439, 0.0056, 0.4708], ["O", 0.8151, 0.9941, 0.9572], ["O", 0.0091, 0.7527, 0.8621], ["O", 0.0028, 0.2824, 0.7538], ["O", 0.0168, 0.517, 0.9061], ["Ca", 0.1533, 0.42, 0.7375], ["Ca", 0.8466, 0.3562, 0.9163], ["Ca", 0.5065, 0.4126, 0.7652], ["Ca", 0.3519, 0.2828, 0.6857], ["O", 0.6366, 0.8272, 0.7977], ["O", 0.5466, 0.0091, 0.4375], ["O", 0.1366, 0.0568, 0.7036], ["O", 0.5427, 0.5515, 0.4365], ["Ca", 0.0593, 0.0561, 0.7667], ["Ca", 0.7492, 0.5359, 0.4482], ["O", 0.4635, 0.8025, 0.9631], ["O", 0.2298, 0.7073, 0.4369], ["O", 0.5343, 0.4791, 0.8776], ["Ca", 0.2489, 0.1175, 0.878], ["Ca", 0.9775, 0.549, 0.8439], ["Ca", 0.7826, 0.7419, 0.5167], ["Ca", 0.1486, 0.2657, 0.6089], ["Ca", 0.9883, 0.7546, 0.5855], ["O", 0.7831, 0.8099, 0.5832], ["O", 0.4675, 0.962, 0.5924], ["O", 0.8694, 0.0311, 0.8055], ["O", 0.4113, 0.803, 0.7045], ["O", 0.8665, 0.3528, 0.6667], ["O", 0.3735, 0.875, 0.4111], ["O", 0.5821, 0.7587, 0.5223], ["Ca", 0.4632, 0.529, 0.9354], ["O", 0.9906, 0.1294, 0.6224], ["Ca", 0.2888, 0.985, 0.5589], ["Ca", 0.6423, 0.9336, 0.5553], ["Ca", 0.991, 0.0535, 0.5575], ["O", 0.3453, 0.6571, 0.8935], ["O", 0.6632, 0.8711, 0.8791], ["Ca", 0.6482, 0.0388, 0.9185], ["O", 0.773, 0.5306, 0.5091], ["O", 0.7207, 0.1123, 0.5863], ["Ca", 0.444, 0.4736, 0.6161], ["O", 0.0602, 0.0444, 0.8848], ["Ca", 0.1455, 0.3698, 0.9231], ["Ca", 0.5022, 0.2704, 0.8853], ["Ca", 0.1583, 0.6628, 0.9217], ["O", 0.6, 0.623, 0.9854], ["O", 0.376, 0.3875, 0.4194], ["Ca", 0.5024, 0.8613, 0.6479], ["Ca", 0.0161, 0.4986, 0.6541], ["Ca", 0.6901, 0.3994, 0.8396], ["O", 0.9523, 0.8285, 0.6489], ["Ca", 0.0634, 0.6903, 0.7658], ["O", 0.9229, 0.2647, 0.5424], ["O", 0.9812, 0.7716, 0.9569], ["O", 0.1532, 0.3128, 0.4369], ["Ca", 0.8019, 0.9581, 0.6321], ["Ca", 0.3392, 0.3429, 0.5355], ["Ca", 0.9831, 0.2002, 0.6904], ["Ca", 0.0962, 0.9616, 0.6468], ["O", 0.7879, 0.1139, 0.726], ["O", 0.5306, 0.1853, 0.6675], ["Ca", 0.0671, 0.2547, 0.4936], ["O", 0.8851, 0.8799, 0.4049], ["O", 0.9141, 0.3312, 0.8446], ["Ca", 0.3422, 0.5136, 0.8443], ["Ca", 0.8168, 0.2297, 0.7771], ["Ca", 0.3921, 0.8672, 0.9074], ["Ca", 0.4761, 0.7826, 0.4702], ["O", 0.1539, 0.3497, 0.6667], ["O", 0.2712, 0.488, 0.9564], ["O", 0.1288, 0.6356, 0.991], ["O", 0.1864, 0.1151, 0.8138], ["O", 0.0209, 0.5752, 0.7135], ["Ca", 0.7418, 0.1899, 0.5238], ["Ca", 0.8565, 0.4585, 0.7236], ["Ca", 0.8615, 0.6644, 0.9145], ["O", 0.9855, 0.7112, 0.5174], ["Ca", 0.7521, 0.9952, 0.4476], ["O", 0.4208, 0.5209, 0.5534], ["Ca", 0.019, 0.975, 0.9411], ["O", 0.7797, 0.9954, 0.508], ["O", 0.3413, 0.871, 0.5085], ["Ca", 0.6077, 0.4606, 0.5384], ["O", 0.532, 0.2751, 0.8161], ["O", 0.3319, 0.1699, 0.445], ["O", 0.1687, 0.1131, 0.5245], ["O", 0.2572, 0.3242, 0.8705], ["O", 0.6235, 0.1276, 0.9819], ["O", 0.7324, 0.5805, 0.6842], ["Ca", 0.8534, 0.7411, 0.6959], ["Ca", 0.1071, 0.3108, 0.8182], ["Ca", 0.769, 0.9298, 0.7586], ["O", 0.3277, 0.3184, 0.7492], ["O", 0.1599, 0.8658, 0.7722], ["O", 0.3449, 0.2795, 0.5979], ["Ca", 0.894, 0.1314, 0.861], ["O", 0.938, 0.5496, 0.5972], ["O", 0.1349, 0.5155, 0.8003], ["O", 0.4546, 0.0692, 0.8894], ["Ca", 0.5647, 0.6862, 0.8573], ["O", 0.9815, 0.2839, 0.9579], ["Ca", 0.5242, 0.1675, 0.6037], ["O", 0.059, 0.9856, 0.4393], ["Ca", 0.0334, 0.758, 0.4592], ["O", 0.4592, 0.016, 0.7601], ["Ca", 0.5958, 0.057, 0.7105], ["Ca", 0.372, 0.1721, 0.7902], ["Ca", 0.5245, 0.2193, 0.4551], ["Ca", 0.5438, 0.9832, 0.8345], ["O", 0.4835, 0.3099, 0.9549], ["O", 0.5178, 0.6723, 0.6237], ["Ca", 0.9654, 0.5031, 0.5342], ["O", 0.7454, 0.7449, 0.4411], ["O", 0.7211, 0.4249, 0.7705], ["O", 0.2378, 0.9491, 0.9471], ["Ca", 0.8374, 0.2827, 0.604], ["Ca", 0.4384, 0.7986, 0.7787], ["O", 0.8663, 0.3866, 0.4105], ["O", 0.5464, 0.2752, 0.5155], ["O", 0.6464, 0.4083, 0.6041], ["O", 0.7167, 0.2143, 0.889], ["Ca", 0.5315, 0.6386, 0.6902], ["O", 0.7698, 0.6133, 0.847]]}, "structure_after_r2scan": {"lattice_angstrom": [[10.99, 0.0, 0.0], [0.0, 10.99, 0.0], [0.0, 0.0, 34.773]], "sites_fractional": [["Si", 0.001, 0.9735, 0.395], ["Si", 0.2726, 0.2587, 0.4115], ["Si", 0.9798, 0.4763, 0.3942], ["Si", 0.2755, 0.7578, 0.3946], ["Si", 0.4802, 0.9717, 0.3958], ["Si", 0.7799, 0.2596, 0.3977], ["Si", 0.4767, 0.4807, 0.3992], ["Si", 0.7814, 0.7656, 0.3946], ["Ge", 0.1353, 0.3628, 0.3596], ["Si", 0.3735, 0.1287, 0.3612], ["Ge", 0.132, 0.8638, 0.3547], ["Si", 0.3801, 0.6179, 0.3558], ["Ge", 0.6212, 0.3628, 0.3604], ["Si", 0.8911, 0.125, 0.3581], ["Ge", 0.626, 0.8668, 0.3572], ["Si", 0.8776, 0.6194, 0.3551], ["Si", 0.0049, 0.2527, 0.3163], ["Ge", 0.2544, 0.0047, 0.3169], ["Si", 0.9991, 0.7457, 0.3153], ["Ge", 0.2459, 0.4988, 0.3161], ["Si", 0.4961, 0.2438, 0.3174], ["Ge", 0.7535, 0.0035, 0.3177], ["Si", 0.5008, 0.745, 0.316], ["Ge", 0.7441, 0.4967, 0.317], ["Si", 0.1236, 0.1264, 0.2765], ["Si", 0.3764, 0.3736, 0.2765], ["Si", 0.1236, 0.6264, 0.2765], ["Si", 0.3764, 0.8736, 0.2765], ["Si", 0.6236, 0.1264, 0.2765], ["Si", 0.8764, 0.3736, 0.2765], ["Si", 0.6236, 0.6264, 0.2765], ["Si", 0.8764, 0.8736, 0.2765], ["Si", 0.9986, 0.0014, 0.2379], ["Si", 0.2514, 0.2486, 0.2379], ["Si", 0.9986, 0.5014, 0.2379], ["Si", 0.2514, 0.7486, 0.2379], ["Si", 0.4986, 0.0014, 0.2379], ["Si", 0.7514, 0.2486, 0.2379], ["Si", 0.4986, 0.5014, 0.2379], ["Si", 0.7514, 0.7486, 0.2379], ["Ge", 0.1236, 0.3736, 0.1984], ["Si", 0.3764, 0.1264, 0.1984], ["Ge", 0.1236, 0.8736, 0.1984], ["Si", 0.3764, 0.6264, 0.1984], ["Ge", 0.6236, 0.3736, 0.1984], ["Si", 0.8764, 0.1264, 0.1984], ["Ge", 0.6236, 0.8736, 0.1984], ["Si", 0.8764, 0.6264, 0.1984], ["Si", 0.9986, 0.2486, 0.158], ["Ge", 0.2514, 0.0014, 0.158], ["Si", 0.9986, 0.7486, 0.158], ["Ge", 0.2514, 0.5014, 0.158], ["Si", 0.4986, 0.2486, 0.158], ["Ge", 0.7514, 0.0014, 0.158], ["Si", 0.4986, 0.7486, 0.158], ["Ge", 0.7514, 0.5014, 0.158], ["Si", 0.1236, 0.1264, 0.1185], ["Si", 0.3764, 0.3736, 0.1185], ["Si", 0.1236, 0.6264, 0.1185], ["Si", 0.3764, 0.8736, 0.1185], ["Si", 0.6236, 0.1264, 0.1185], ["Si", 0.8764, 0.3736, 0.1185], ["Si", 0.6236, 0.6264, 0.1185], ["Si", 0.8764, 0.8736, 0.1185], ["Si", 0.9982, 0.0005, 0.0801], ["Si", 0.2533, 0.2481, 0.0786], ["Si", 0.9948, 0.5027, 0.0794], ["Si", 0.2467, 0.7528, 0.0792], ["Si", 0.4955, 0.0026, 0.0772], ["Si", 0.7476, 0.255, 0.0809], ["Si", 0.4983, 0.5005, 0.0789], ["Si", 0.7488, 0.7534, 0.079], ["Ge", 0.1198, 0.3714, 0.0414], ["Si", 0.3783, 0.1327, 0.0347], ["Ge", 0.1183, 0.8757, 0.0379], ["Si", 0.3738, 0.6305, 0.0408], ["Ge", 0.6232, 0.3717, 0.0382], ["Si", 0.8758, 0.134, 0.0443], ["Ge", 0.6215, 0.8745, 0.0372], ["Si", 0.8736, 0.6318, 0.0392], ["Si", 0.0103, 0.2324, 0.003], ["Ge", 0.2305, 0.0157, 0.995], ["Si", 0.0125, 0.7318, 0.9984], ["Ge", 0.229, 0.517, 0.0022], ["Si", 0.5206, 0.2398, 0.9944], ["Ge", 0.7411, 0.0288, 0.0028], ["Si", 0.5098, 0.7305, 0.9992], ["Ge", 0.7318, 0.5228, 0.9987], ["O", 0.8767, 0.7452, 0.7605], ["O", 0.693, 0.8821, 0.6788], ["O", 0.0078, 0.5481, 0.4344], ["O", 0.1055, 0.1277, 0.9862], ["Ca", 0.7335, 0.5989, 0.6142], ["Ca", 0.8342, 0.8274, 0.834], ["O", 0.1551, 0.4064, 0.5122], ["O", 0.7664, 0.5128, 0.9495], ["O", 0.4723, 0.4373, 0.6792], ["O", 0.7338, 0.2019, 0.4386], ["O", 0.4122, 0.8394, 0.84], ["Ca", 0.1986, 0.4933, 0.4569], ["Ca", 0.2866, 0.9279, 0.7252], ["O", 0.4984, 0.5945, 0.7915], ["Ca", 0.4346, 0.7127, 0.5574], ["Ca", 0.648, 0.3392, 0.6666], ["O", 0.1176, 0.9006, 0.5833], ["Ca", 0.2053, 0.8126, 0.8356], ["Ca", 0.7086, 0.6325, 0.7819], ["Ca", 0.2463, 0.9916, 0.4679], ["O", 0.8074, 0.0015, 0.958], ["O", 0.0099, 0.7397, 0.864], ["O", 0.0121, 0.2487, 0.7563], ["O", 0.9953, 0.4933, 0.9033], ["Ca", 0.1463, 0.3927, 0.7392], ["Ca", 0.8358, 0.3515, 0.9181], ["Ca", 0.5036, 0.4069, 0.7638], ["Ca", 0.3484, 0.2761, 0.6815], ["O", 0.6464, 0.8276, 0.7945], ["O", 0.5463, 0.0003, 0.4371], ["O", 0.1153, 0.0206, 0.7056], ["O", 0.5369, 0.5495, 0.4357], ["Ca", 0.0623, 0.038, 0.771], ["Ca", 0.7447, 0.5242, 0.4455], ["O", 0.4579, 0.7678, 0.9578], ["O", 0.2276, 0.7011, 0.435], ["O", 0.5095, 0.4838, 0.878], ["Ca", 0.2346, 0.1093, 0.8793], ["Ca", 0.9611, 0.533, 0.8416], ["Ca", 0.7844, 0.7236, 0.5145], ["Ca", 0.1433, 0.2401, 0.606], ["Ca", 0.9885, 0.7367, 0.583], ["O", 0.7857, 0.7988, 0.5792], ["O", 0.4678, 0.9485, 0.588], ["O", 0.875, 0.0256, 0.8039], ["O", 0.4201, 0.8015, 0.6994], ["O", 0.8609, 0.3373, 0.6655], ["O", 0.3718, 0.8697, 0.4096], ["O", 0.5854, 0.748, 0.5186], ["Ca", 0.4539, 0.5232, 0.9377], ["O", 0.9807, 0.1056, 0.6218], ["Ca", 0.2851, 0.9647, 0.556], ["Ca", 0.6451, 0.9233, 0.5514], ["Ca", 0.9848, 0.0339, 0.5533], ["O", 0.297, 0.6671, 0.884], ["O", 0.7038, 0.9108, 0.8757], ["Ca", 0.6397, 0.0491, 0.9193], ["O", 0.773, 0.5124, 0.5064], ["O", 0.7176, 0.1012, 0.5834], ["Ca", 0.4451, 0.4625, 0.6125], ["O", 0.0346, 0.1298, 0.8951], ["Ca", 0.1224, 0.3402, 0.9237], ["Ca", 0.4813, 0.2694, 0.8848], ["Ca", 0.1295, 0.6461, 0.9181], ["O", 0.595, 0.6123, 0.9888], ["O", 0.3756, 0.3803, 0.4178], ["Ca", 0.5128, 0.8527, 0.6436], ["Ca", 0.0159, 0.4763, 0.6526], ["Ca", 0.6761, 0.3954, 0.8392], ["O", 0.9512, 0.806, 0.6455], ["Ca", 0.0694, 0.6691, 0.7614], ["O", 0.9272, 0.25, 0.5414], ["O", 0.9706, 0.7744, 0.9556], ["O", 0.1523, 0.3043, 0.4353], ["Ca", 0.8073, 0.9484, 0.6279], ["Ca", 0.3368, 0.3323, 0.5333], ["Ca", 0.9767, 0.1804, 0.6907], ["Ca", 0.0918, 0.9416, 0.6454], ["O", 0.7709, 0.1172, 0.7257], ["O", 0.5217, 0.1694, 0.6636], ["Ca", 0.069, 0.2369, 0.4908], ["O", 0.8853, 0.875, 0.4037], ["O", 0.8862, 0.3209, 0.8381], ["Ca", 0.3182, 0.4951, 0.8447], ["Ca", 0.8199, 0.2281, 0.777], ["Ca", 0.38, 0.8639, 0.9083], ["Ca", 0.4762, 0.7665, 0.467], ["O", 0.1447, 0.3197, 0.6645], ["O", 0.2559, 0.4769, 0.9537], ["O", 0.1209, 0.6347, 0.9883], ["O", 0.1895, 0.0983, 0.8167], ["O", 0.0207, 0.5471, 0.7128], ["Ca", 0.7438, 0.1827, 0.5214], ["Ca", 0.8429, 0.4525, 0.7195], ["Ca", 0.8472, 0.6647, 0.9114], ["O", 0.9867, 0.694, 0.5154], ["Ca", 0.7526, 0.9876, 0.4462], ["O", 0.4203, 0.511, 0.5499], ["Ca", 0.0054, 0.9906, 0.9409], ["O", 0.7893, 0.9895, 0.5063], ["O", 0.3407, 0.8527, 0.506], ["Ca", 0.6063, 0.4475, 0.536], ["O", 0.5132, 0.2809, 0.817], ["O", 0.3289, 0.1618, 0.4438], ["O", 0.1663, 0.0931, 0.5222], ["O", 0.2517, 0.3139, 0.8723], ["O", 0.6171, 0.1292, 0.9835], ["O", 0.7287, 0.5757, 0.6819], ["Ca", 0.8482, 0.7368, 0.6936], ["Ca", 0.089, 0.286, 0.8233], ["Ca", 0.776, 0.93, 0.7556], ["O", 0.3297, 0.307, 0.7453], ["O", 0.2014, 0.8202, 0.773], ["O", 0.3403, 0.2703, 0.5956], ["Ca", 0.8605, 0.1241, 0.8617], ["O", 0.9362, 0.5313, 0.5955], ["O", 0.1277, 0.4942, 0.8018], ["O", 0.4461, 0.0596, 0.8889], ["Ca", 0.5445, 0.6759, 0.8515], ["O", 0.9562, 0.2977, 0.9659], ["Ca", 0.5189, 0.1542, 0.5996], ["O", 0.056, 0.9865, 0.4381], ["Ca", 0.0308, 0.7461, 0.4574], ["O", 0.4519, 0.0087, 0.7587], ["Ca", 0.5878, 0.046, 0.7085], ["Ca", 0.3667, 0.1652, 0.789], ["Ca", 0.5217, 0.2111, 0.4527], ["Ca", 0.5562, 0.9788, 0.834], ["O", 0.4799, 0.3121, 0.9566], ["O", 0.5214, 0.661, 0.6203], ["Ca", 0.9658, 0.4838, 0.5324], ["O", 0.7512, 0.7336, 0.4397], ["O", 0.7168, 0.4214, 0.7691], ["O", 0.2304, 0.9661, 0.9459], ["Ca", 0.8359, 0.2667, 0.6024], ["Ca", 0.448, 0.7965, 0.7744], ["O", 0.8668, 0.3798, 0.4088], ["O", 0.5455, 0.2629, 0.5135], ["O", 0.6453, 0.3941, 0.6015], ["O", 0.6945, 0.2248, 0.8892], ["Ca", 0.5269, 0.6266, 0.6866], ["O", 0.7605, 0.6122, 0.8466]]}, "definitions": "The barrier for holes is the channel's valence edge less the insulator's, and that for electrons is the insulator's conduction edge less the channel's. By our own rule, the glass's valence edge passes over one filled level for every 20 anions, which in oxides usually puts it 0.2 to 0.7 eV under the highest, and with nitrogen can put it further. Its conduction edge passes over up to as many empty levels that are spread over fewer than ten atoms.", "run_times": ["r²SCAN and HSE06 on the channel's crystal in our DFT code (8 atoms): 120 s on 16 vCPUs (Intel Xeon).", "melt, quench and vibrations of the glass with PET-MAD, 6 runs (112 atoms): 1,870 to 2,284 s each on 4 vCPUs (AMD EPYC).", "r²SCAN relaxation of the glass in our DFT code, 6 runs (112 atoms): 133 to 741 s each on 16 vCPUs (AMD EPYC).", "levels of the glass in our DFT code, once with HSE06 and twice with dielectric-dependent PBE0, 6 runs (112 atoms): 326 to 710 s each on 16 vCPUs (AMD EPYC, Intel Xeon).", "melt and quench of the insulator on the channel with PET-MAD, 10 runs (230 atoms): 826 to 1,241 s each on 16 vCPUs (AMD EPYC, Intel Xeon).", "r²SCAN relaxation of the stack in our DFT code, 10 runs (230 atoms): 203 to 537 s each on 16 vCPUs (Intel Xeon)."]}